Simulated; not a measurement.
{"formula": "AlVO4", "space_group": "Cmcm", "property": "Seebeck coefficient against doping and temperature", "of": {"carriers": "holes"}, "method": {"name": "Boltzmann equation at a constant relaxation time, on HSE06's bands with spin–orbit coupling, as our own script fitted them to its levels and r²SCAN's", "program": "The DFT code and BoltzTraP2 26.3.1", "known_error": "In our only tests with gaps over 1 eV in r²SCAN, on three oxides and TiCoSb, whose gaps reach 2.2 eV, it fell short of all 14 measured coefficients, typically by a third."}, "notes": ["BoltzTraP2 interpolated the bands from 113 k-points that symmetry leaves distinct, and misses further points near the edges by about 1 meV.", "Each mass is that of one parabolic band with as many holes and the same conductivity or Seebeck coefficient.", "The values without an axis are for grains of all orientations side by side.", "While one sign of carrier conducts, the coefficient depends on how the relaxation time changes with energy, and not on its length. The second set of values has scattering in proportion to the density of states, which in doped crystals missed measurements by more, nearly always falling short, and sometimes had the wrong sign.", "Doping only moves the Fermi level in the static crystal's bands, which is crude at 10²¹ per cm³. Phonon drag and polarons are left out, and whether the crystal can be so doped or so heated isn't calculated.", "The remaining notes are on the crystal's structure and ground state.", "In our tests on thirteen oxides of pentavalent V, the gap in r²SCAN was from 13% narrower than the measured one to 30% wider, and more often wider."], "caution": "The crystal's structure or ground state is in some doubt; see the notes after the results.", "structure": {"cell": {"a": 5.497, "b": 8.067, "c": 5.822}, "sites": [["Al", "4a", 0, 0, 0], ["V", "4c", 0, 0.3578, 0.25], ["O", "8f", 0, 0.2334, 0.0257], ["O", "8g", 0.2286, 0.9807, 0.25]], "relaxed_in": "r²SCAN", "starting_structure": "a calculated one from the Alexandria database"}, "values": {"net_doping_per_cm3": [1e+18, 1e+19, 1e+20, 1e+21], "seebeck_coefficient_microvolt_per_K": {"300 K": [584, 387, 199, 79], "600 K": [693, 495, 302, 138], "900 K": [756, 558, 362, 180]}, "seebeck_coefficient_with_scattering_by_density_of_states_microvolt_per_K": {"300 K": [525, 328, 146, 18], "600 K": [617, 419, 225, 65], "900 K": [676, 477, 282, 105]}, "seebeck_coefficient_by_axis_microvolt_per_K": {"a": {"300 K": [590, 393, 207, 92], "600 K": [708, 510, 316, 149], "900 K": [765, 567, 370, 183]}, "b": {"300 K": [571, 374, 184, 34], "600 K": [650, 452, 257, 81], "900 K": [709, 511, 314, 138]}, "c": {"300 K": [586, 389, 202, 86], "600 K": [703, 505, 312, 152], "900 K": [773, 575, 379, 198]}}, "conductivity_over_relaxation_time_1e18_per_ohm_m_s": {"300 K": [0.014, 0.14, 1.4, 12], "600 K": [0.013, 0.13, 1.3, 11], "900 K": [0.011, 0.11, 1.1, 9.7]}, "conductivity_over_relaxation_time_by_axis_1e18_per_ohm_m_s": {"a": {"300 K": [0.022, 0.22, 2.2, 21], "600 K": [0.021, 0.21, 2.1, 20], "900 K": [0.019, 0.19, 1.9, 18]}, "b": {"300 K": [0.013, 0.13, 1.2, 7.2], "600 K": [0.009, 0.09, 0.86, 5.5], "900 K": [0.0062, 0.062, 0.6, 4.4]}, "c": {"300 K": [0.0087, 0.087, 0.86, 7.8], "600 K": [0.0081, 0.081, 0.8, 7.5], "900 K": [0.0074, 0.074, 0.73, 6.9]}}, "fermi_level_below_the_valence_band_top_eV": {"300 K": [-0.11, -0.05, 0.02, 0.15], "600 K": [-0.28, -0.16, -0.04, 0.13], "900 K": [-0.48, -0.31, -0.12, 0.09]}, "conductivity_mass_in_electron_masses": {"300 K": [2.0, 2.0, 2.0, 2.3], "600 K": [2.2, 2.2, 2.3, 2.5], "900 K": [2.6, 2.6, 2.6, 2.9]}, "seebeck_mass_in_electron_masses": {"300 K": [2.0, 2.0, 2.1, 2.8], "600 K": [2.3, 2.4, 2.4, 2.7], "900 K": [2.5, 2.6, 2.6, 2.7]}, "highest_power_factor_over_relaxation_time_1e10_W_per_m_K2_s": {"300 K": 7.6, "600 K": 21, "900 K": 32}, "doping_at_that_power_factor_per_cm3": {"300 K": 1e+21, "600 K": 1e+21, "900 K": 1e+21}, "seebeck_coefficient_at_that_power_factor_microvolt_per_K": {"300 K": 79, "600 K": 138, "900 K": 180}, "with_a_coefficient_of_at_least_100_microvolt_per_K": {"highest_power_factor_over_relaxation_time_1e10_W_per_m_K2_s": {"300 K": 6.7}, "doping_at_that_power_factor_per_cm3": {"300 K": 5e+20}, "seebeck_coefficient_at_that_power_factor_microvolt_per_K": {"300 K": 101}}, "gap_of_these_bands_eV": 4.75}, "ground_state": {"method": "r²SCAN", "program": "dft", "energy_above_hull_meV_per_atom": 21, "magnetic_order": "none"}, "notes_on_the_results": {"notes": ["The bands are r²SCAN's, corrected by a fit to HSE06's own levels at 48 k-points. Near the edges the fit misses a point that is left out of it by about 4 meV, on average.", "The bands have a gap of 4.75 eV, against a gap of 3.54 eV in r²SCAN with spin–orbit coupling.", "Within 0.3 eV of their top, the valence bands have maxima at Γ (one valley) and at the zone-boundary point k = (0, 1, 0) (one valley, 0.16 eV lower). Here k is in the reciprocal axes of the conventional cell. Valleys with a barrier of under 15 meV between them count as one.", "The highest power factor is sought among the dopings of 10¹⁷ to 10²¹ per cm³ that give the coefficient the carriers' own sign, and leave the Fermi level within 0.5 eV of the gap. At 300, 600 and 900 K it is still rising at one of those limits. At 300 K its coefficient is under 100 μV/K in size, so the carriers' own conduction of heat would leave a poor thermoelectric.", "The remaining notes are on the crystal's structure and ground state.", "The crystal lies 21 meV per atom above another structure of this formula, one from the Materials Project in space group P-1."]}, "run_times": {"this_property": ["r²SCAN+SOC single point with band energies, 3 runs (12 atoms, 72 k-points): from 5 s (bands at 12 k-points) to 21 s (bands at 78 k-points) on 16 vCPUs (AMD EPYC), summing to 36 s.", "Gaussian-process model of a hybrid's correction to the bands, 3 runs: 1 to 2 s each on 4 vCPUs (Intel Xeon), summing to 4 s.", "HSE06+SOC single point with band energies, 2 runs (12 atoms, 45 k-points, light settings): 35 s (bands at 16 k-points) and 79 s (bands at 20 k-points) on 16 vCPUs.", "BoltzTraP2, band interpolation and Boltzmann transport (12 atoms, 13 bands, 113 irreducible k-points): 8 s on 4 vCPUs (Intel Xeon).", "BoltzTraP2, band interpolation and search for valleys (12 atoms, 13 bands, 113 irreducible k-points): 2 s on 4 vCPUs (Intel Xeon).", "Together these used 41 vCPU-minutes."]}}